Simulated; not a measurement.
{"series": "The resistivity of foreign atoms between the sites of RuAl", "what_changes": "the foreign element", "about": "These values are gathered from the members' own records, and the series may have further members that aren't given here. A pair of members is compared in the methods that have both. The methods disagree on it if two put it in opposite orders, each by more than any stated margin, and it's otherwise too close to tell if one is within that margin. Signs are counted likewise. A percentage is null where the mean size is within the margin. Agreement between methods doesn't show that they're right.", "quantities": [{"quantity": "the added resistivity in the dilute limit, in µΩ·cm per at.%, as a mean over directions", "methods_and_checks": ["The cold residual resistivity of a lone relaxed defect, by plane-wave PAW DFT, with no spin–orbit coupling. This method passed its lab check on elemental metals. The main method differed from the measured residual resistivities of 67 solutes and vacancies, in 12 elemental metals, by 30% on average, where our limit for passing is 35%. The 6 vacancies were off by a factor of 1.6 on average (5 too high), and the 12 solutes in cobalt by a factor of 1.6 on average (11 too low). The worst was a magnetic solute, too low by a factor of 4.9 in r²SCAN, but within a quarter in three other functionals. The main method differed from 6 less certain values, among them Ru's only two, by a factor of 2.3 on average. We found no measurement for Rh, Ir or a compound."], "members": [{"member": "H", "r²SCAN": 0.65, "PBEsol": 0.612, "RPBE": 0.643, "LAK": 0.708}, {"member": "B", "r²SCAN": 2.92, "PBEsol": 2.79, "RPBE": 2.89, "LAK": 3.17}, {"member": "C", "r²SCAN": 3.52, "PBEsol": 3.43, "RPBE": 3.53, "LAK": 3.71}, {"member": "N", "r²SCAN": 3.84, "PBEsol": 3.93, "RPBE": 3.94, "LAK": 3.79}, {"member": "O", "r²SCAN": 4.57, "PBEsol": 4.49, "RPBE": 4.64, "LAK": 4.67}, {"member": "F", "note": "The small cell's value is 25% lower, so the large one's may not have converged.", "r²SCAN": 13.1, "PBEsol": 12.6, "RPBE": 13.0, "LAK": 13.8}, {"member": "P", "note": "A host atom has moved 0.67 Å from its site, so the name says only how the defect began, and the method is less reliable for it. Its r²SCAN energy of formation is about 0.3 eV lower than in the small cell, and so may not have converged.", "r²SCAN": 4.07, "PBEsol": 4.0, "RPBE": 4.12, "LAK": 4.26}, {"member": "S", "note": "Its r²SCAN energy of formation is about 0.3 eV lower than in the small cell, and so may not have converged.", "r²SCAN": 4.88, "PBEsol": 4.84, "RPBE": 4.87, "LAK": 4.95}, {"member": "Cl", "note": "Its r²SCAN energy of formation is about 0.3 eV lower than in the small cell, and so may not have converged.", "r²SCAN": 5.22, "PBEsol": 5.18, "RPBE": 5.35, "LAK": 5.37}], "agreement": {"margin": 0.1, "all methods": {"on_each_member's_sign": {"agree": 9, "disagree": 0}, "on_each_pair's_order": {"agree": 34, "disagree": 0, "too_close_to_tell": 2}}, "PBEsol against r²SCAN": {"on_each_member's_sign": {"agree": 9, "disagree": 0}, "on_each_pair's_order": {"agree": 35, "disagree": 0, "too_close_to_tell": 1}, "mean_difference": -0.0998, "mean_absolute_difference_as_percent_of_the_mean_size": 2.5, "mean_absolute_difference_in_changes_between_members_as_percent_of_their_mean_size": 4.6}, "RPBE against r²SCAN": {"on_each_member's_sign": {"agree": 9, "disagree": 0}, "on_each_pair's_order": {"agree": 36, "disagree": 0}, "mean_difference": 0.0237, "mean_absolute_difference_as_percent_of_the_mean_size": 1.2, "mean_absolute_difference_in_changes_between_members_as_percent_of_their_mean_size": 2.5}, "LAK against r²SCAN": {"on_each_member's_sign": {"agree": 9, "disagree": 0}, "on_each_pair's_order": {"agree": 35, "disagree": 0, "too_close_to_tell": 1}, "mean_difference": 0.184, "mean_absolute_difference_as_percent_of_the_mean_size": 4.1, "mean_absolute_difference_in_changes_between_members_as_percent_of_their_mean_size": 6.5}}}]}